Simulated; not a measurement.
{"formula": "Pd7Te4", "space_group": "P2_12_12", "property": "electric field gradients and quadrupole couplings", "method": {"name": "r²SCAN", "program": "our DFT code", "known_error": "In our tests on 74 crystals, 83 quadrupole couplings of various elements lay typically 10% from the measured ones, and within 25% four times in five, though small ones can be far off."}, "notes": ["The gradients are for atoms at rest. Vzz is the tensor's principal value of largest size. A coupling is the size of eQVzz/h, for the isotope's tabulated quadrupole moment Q (Stone, IAEA, INDC(NDS)-0833, 2021). A site's number counts its element's sites in the structure's order.", "Spin–orbit coupling is left out, which can move the gradients at and beside Te. In our tests it moved some heavy elements' by next to nothing, and Bi's in Bi₂Se₃ by over half."], "caution": "Some of these results are doubtful; see the notes after them.", "structure": {"cell": {"a": 7.058, "b": 10.518, "c": 5.885}, "sites": [["Pd", "2a", 0, 0, 0.1772], ["Pd", "4c", 0.0845, 0.2301, 0.4848], ["Pd", "4c", 0.135, 0.6311, 0.8316], ["Pd", "4c", 0.1824, 0.4207, 0.1418], ["Te", "2a", 0, 0, 0.6633], ["Te", "2b", 0, 0.5, 0.5004], ["Te", "4c", 0.1825, 0.7768, 0.1776]], "relaxed_in": "r²SCAN", "starting_structure": "a guess, made by putting other elements into another crystal's structure, and relaxing or resizing it with learned potentials"}, "values": {"sites": {"Pd1": {"Vzz_1e21_V_per_m2": -4.63, "asymmetry": 0.41, "Vzz_axis": "towards a neighbouring Pd", "isotope": "105Pd", "quadrupole_coupling_size_MHz": 74.0, "highest_NQR_line_MHz": 21.5}, "Pd2": {"Vzz_1e21_V_per_m2": -3.78, "asymmetry": 0.51, "Vzz_axis": "towards a neighbouring Pd", "isotope": "105Pd", "quadrupole_coupling_size_MHz": 60.3, "highest_NQR_line_MHz": 17.3}, "Pd3": {"Vzz_1e21_V_per_m2": 2.92, "asymmetry": 0.33, "Vzz_axis": "at 20° to its shortest bond (to Te)", "isotope": "105Pd", "quadrupole_coupling_size_MHz": 46.6, "highest_NQR_line_MHz": 13.7}, "Pd4": {"Vzz_1e21_V_per_m2": 3.64, "asymmetry": 0.9, "Vzz_axis": "at 67° to its shortest bond (to Te)", "isotope": "105Pd", "quadrupole_coupling_size_MHz": 58.1, "highest_NQR_line_MHz": 15.6}, "Te1": {"Vzz_1e21_V_per_m2": 4.12, "asymmetry": 0.72}, "Te2": {"Vzz_1e21_V_per_m2": 16.2, "asymmetry": 0.14}, "Te3": {"Vzz_1e21_V_per_m2": 10.2, "asymmetry": 0.83}}}, "ground_state": {"method": "r²SCAN", "program": "our DFT code", "energy_above_hull_meV_per_atom": 77, "magnetic_order": "none"}, "notes_on_the_results": {"notes": ["By Löwdin's projections, Pd1's d orbitals hold 9.40 electrons, and dxy + dx²−y² − (dxz + dyz)/2 − dz² is −0.16, with z along the axis of Vzz; Pd2's d orbitals hold 9.34 electrons, and dxy + dx²−y² − (dxz + dyz)/2 − dz² is −0.22, with z along the axis of Vzz; Pd4's d orbitals hold 9.36 electrons, and dxy + dx²−y² − (dxz + dyz)/2 − dz² is +0.06, with z along the axis of Vzz. These counts move charge from anions to cations, so they compare only between sites with like neighbours, and to about 0.03 electron. A positive imbalance makes Vzz more positive, but uneven p orbitals, which aren't counted, often outweigh it.", "The gradient at Pd1, Pd2, Pd3 and Pd4 is what is left of large parts that cancel. In our repeats of gradients over 0.3 × 10²¹ V/m² that passed our other checks, our DFT code's and VASP's sizes differed by over a quarter at 3 of 36 sites of Pd and 12 of 55 of Pt.", "At Te1, Te2 and Te3, a coarser mesh of k-points may change the gradient by up to a quarter, or by 0.04 × 10²¹ V/m² where it is small.", "Where the asymmetry is near 1, Vzz's sign and axis say little."]}, "run_times": {"this_property": ["Our DFT code, r²SCAN single point with electric field gradients, 2 runs (22 atoms): 50 s (450 k-points) and 62 s (224 k-points) on 16 vCPUs.", "Our DFT code, r²SCAN single point (22 atoms, 224 k-points): 47 s on 16 vCPUs (AMD EPYC).", "Together these used 42 vCPU-minutes."]}}